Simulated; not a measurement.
{"formula": "WMo3Te2Se6", "space_group": "P3m1", "property": "Seebeck coefficient against doping and temperature", "of": {"carriers": "holes"}, "method": {"name": "Boltzmann equation at a constant relaxation time, on HSE06's bands with spin–orbit coupling, as our own script fitted them to its levels and r²SCAN's", "program": "The DFT code and BoltzTraP2 26.3.1", "known_error": "In our tests on 16 doped crystals with gaps under 1 eV in r²SCAN, it missed 66 measured coefficients by 20 μV/K in the median, and nine in ten by under 70. Our checks add no k-points between the lines that a note describes, so a value can occasionally be off by several times what they show, above all where many bands cross near an edge, as in a supercell."}, "notes": ["Each mass is that of one parabolic band with as many holes and the same conductivity or Seebeck coefficient. Those are of the holes alone, and count the undoped crystal's own among them.", "While one sign of carrier conducts, the coefficient depends on how the relaxation time changes with energy, and not on its length. The second set of values has scattering in proportion to the density of states, which in doped crystals missed measurements by more, nearly always falling short, and sometimes had the wrong sign.", "The highest power factor is sought among the dopings of 10¹⁷ to 10²¹ per cm³ that give the coefficient the carriers' own sign, and leave the Fermi level within 0.5 eV of the gap.", "Doping only moves the Fermi level in the static crystal's bands, which is crude at 10²¹ per cm³. Phonon drag and polarons are left out, and whether the crystal can be so doped or so heated isn't calculated.", "The remaining notes are on the crystal's structure and ground state.", "Without spin–orbit coupling, a narrow gap in r²SCAN+rVV10 of a compound of Sb, Te, Hg or Tl can be too wide as well as too narrow."], "caution": "Some of these results are doubtful; see the notes after them.", "values": {"net_doping_per_cm3": [1e+18, 1e+19, 1e+20, 1e+21], "seebeck_coefficient_microvolt_per_K": {"300 K": [562, 364, 171, 25], "600 K": [620, 429, 232, 57], "900 K": [16, 428, 272, 91]}, "seebeck_coefficient_with_scattering_by_density_of_states_microvolt_per_K": {"300 K": [538, 340, 150, 2], "600 K": [588, 403, 206, 29], "900 K": [-108, 380, 242, 59]}, "seebeck_coefficient_by_axis_microvolt_per_K": {"a": {"300 K": [562, 364, 171, 25], "600 K": [620, 429, 232, 57], "900 K": [27, 429, 272, 91]}, "c": {"300 K": [null, null, null, null], "600 K": [null, null, null, null], "900 K": [-836, null, null, null]}}, "conductivity_over_relaxation_time_1e18_per_ohm_m_s": {"300 K": [0.032, 0.32, 3.0, 17], "600 K": [0.025, 0.25, 2.4, 15], "900 K": [0.072, 0.21, 1.9, 13]}, "conductivity_over_relaxation_time_by_axis_1e18_per_ohm_m_s": {"a": {"300 K": [0.049, 0.48, 4.5, 25], "600 K": [0.037, 0.37, 3.5, 22], "900 K": [0.11, 0.31, 2.8, 20]}, "c": {"300 K": [null, null, null, null], "600 K": [null, null, null, null], "900 K": [0.0027, null, null, null]}}, "undoped_seebeck_coefficient_microvolt_per_K": {"600 K": -192, "900 K": -178}, "undoped_seebeck_coefficient_with_scattering_by_density_of_states_microvolt_per_K": {"600 K": -411, "900 K": -262}, "undoped_seebeck_coefficient_by_axis_microvolt_per_K": {"a": {"600 K": -186, "900 K": -166}, "c": {"600 K": null, "900 K": -812}}, "undoped_conductivity_over_relaxation_time_1e18_per_ohm_m_s": {"600 K": 0.0033, "900 K": 0.075}, "undoped_conductivity_over_relaxation_time_by_axis_1e18_per_ohm_m_s": {"a": {"600 K": 0.0049, "900 K": 0.11}, "c": {"600 K": null, "900 K": 0.0039}}, "undoped_carriers_of_each_sign_per_cm3": {"600 K": 5e+16, "900 K": 1.4e+18}, "fermi_level_below_the_valence_band_top_eV": {"300 K": [-0.12, -0.06, 0.01, 0.18], "600 K": [-0.28, -0.16, -0.03, 0.16], "900 K": [-0.41, -0.28, -0.1, 0.15]}, "conductivity_mass_in_electron_masses": {"300 K": [0.87, 0.88, 0.94, 1.7], "600 K": [1.1, 1.1, 1.2, 1.9], "900 K": [1.4, 1.4, 1.5, 2.1]}, "seebeck_mass_in_electron_masses": {"300 K": [1.7, 1.7, 1.6, 0.82], "600 K": [1.4, 1.4, 1.4, 0.97], "900 K": [1.3, 1.3, 1.3, 1.1]}, "highest_power_factor_over_relaxation_time_1e10_W_per_m_K2_s": {"300 K": 8.7, "600 K": 14, "900 K": 17}, "doping_at_that_power_factor_per_cm3": {"300 K": 1e+20, "600 K": 2e+20, "900 K": 3e+20}, "seebeck_coefficient_at_that_power_factor_microvolt_per_K": {"300 K": 174, "600 K": 181, "900 K": 186}, "gap_of_these_bands_eV": 0.83}, "structure": {"cell": {"a": 3.358, "c": 26.798}, "sites": [["W", "1a", 0, 0, 0], ["Mo", "1a", 0, 0, 0.4854], ["Mo", "1b", "1/3", "2/3", 0.243], ["Mo", "1b", "1/3", "2/3", 0.7423], ["Te", "1a", 0, 0, 0.6726], ["Te", "1a", 0, 0, 0.8119], ["Se", "1a", 0, 0, 0.1818], ["Se", "1a", 0, 0, 0.3042], ["Se", "1b", "1/3", "2/3", 0.0614], ["Se", "1b", "1/3", "2/3", 0.4243], ["Se", "1b", "1/3", "2/3", 0.5467], ["Se", "1b", "1/3", "2/3", 0.9386]], "relaxed_in": "r²SCAN+rVV10", "starting_structure": "a calculated one from the Alexandria database"}, "ground_state": {"method": "r²SCAN+rVV10", "program": "dft", "energy_above_hull_meV_per_atom": 25, "magnetic_order": "none"}, "notes_on_the_results": {"notes": ["The bands are r²SCAN's, corrected by a fit to HSE06's own levels at 47 k-points. Near the edges the fit misses a point that is left out of it by about 4 meV, on average.", "The bands have a gap of 0.83 eV, against a gap of 0.60 eV in r²SCAN with spin–orbit coupling. HSE06 was made self-consistent on a thin k-mesh, which can widen a narrow gap by about 0.05 eV.", "The sums count the calculated bands' states within 1.2 eV of the band edges, with BoltzTraP2's limit on the Fermi function's argument (fd._FD_XMAX) set to 60. For the second set, our script finds the mean squared velocity at each energy in bins of 0.005 meV, on up to eight randomly shifted k-meshes.", "BoltzTraP2 interpolated the bands from 867 k-points that symmetry leaves distinct, and misses further points near the edges by about 2 meV. The crystal's lattice planes lie up to 26.8 Å apart, so each k-point near a band edge was put on a line of 16 across the zone, at right angles to those planes. As a check, the sums were repeated with lines of half as many, and with a Fourier series that is smoother from one line to the next, each time with other random shifts. That changes the given tables of Seebeck coefficients and conductivities by 5% or less, with a coefficient's size taken as at least 86 μV/K and at most 500. Any that it changes by over 5%, or doesn't give, is null, as is an axis's coefficient wherever its conductivity is. So is any mass or power factor that rests on one, or itself changes by over 10%, or whose best doping isn't settled. The values along an axis are null wherever it conducts under 2% as well as the best, since the fit's errors of a few meV can exceed the bands' own dispersion along it.", "The undoped crystal's own electrons and holes change the coefficient by 10 μV/K or more up to 10¹⁹ per cm³ at 900 K, and the second set's often at heavier doping and lower temperature too. Those values hang on the gap, and on giving electrons and holes the same relaxation time.", "The undoped values hang on the gap, and the coefficient above all on the assumption that electrons and holes have the same relaxation time. At 600 K they hold only for a perfect crystal, since a real one's defects can outnumber so few carriers. At 300 K so few carriers cross the gap that they aren't given.", "The values without an axis are for grains of all orientations side by side. It can conduct under 5% as well along c as it does at best, so the coefficient there is of little use, and a few carriers of the other sign can set it."]}, "run_times": {"this_property": ["r²SCAN single point, 2 runs (12 atoms): 11 s (49 k-points) and 27 s (225 k-points) on 4 vCPUs (AMD EPYC).", "r²SCAN single point with band energies (12 atoms, 144 k-points, bands at 66 k-points): 16 s on 16 vCPUs (AMD EPYC).", "r²SCAN single point with band energies (12 atoms, 144 k-points, bands at 19 k-points): 29 s on 4 vCPUs (AMD EPYC).", "r²SCAN+SOC single point with band energies, 6 runs (12 atoms, 144 k-points): from 12 s (bands at 9 k-points) to 97 s (bands at 72 k-points) on 16 vCPUs, summing to 3.6 min.", "Gaussian-process model of a hybrid's correction to the bands, 4 runs: 1 to 3 s each on 4 vCPUs (AMD EPYC), summing to 8 s.", "HSE06+SOC single point with band energies, 7 runs (12 atoms, 25 k-points, bands at 6 k-points, light settings): 3.1 to 4.9 min each on 32 vCPUs (Intel Xeon), summing to 28 min.", "r²SCAN+SOC single point with band energies, 10 runs (12 atoms, 144 k-points): from 88 s to 3.9 min (both of those: bands at 74 k-points) on 16 vCPUs (Intel Xeon), summing to 27 min.", "BoltzTraP2, band interpolation and Boltzmann transport, 3 runs (12 atoms, 24 bands): from 21 s (439 irreducible k-points) to 2.0 min (867 irreducible k-points) on 4 vCPUs (AMD EPYC), summing to 3.9 min.", "Together these used 23 vCPU-hours."]}}